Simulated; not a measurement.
{"material": "amorphous Al₀.₈La₀.₂O₁.₂₉N₀.₁₄ on GaN", "family": "amorphous insulators on GaN and silicon carbide", "design": {"channel": "GaN", "host": "Al", "guest": "La", "share": 0.2, "nitrogen": 0.1}, "what": "one periodic stack of amorphous Al₀.₈La₀.₂O₁.₂₉N₀.₁₄ and GaN(0001), with two interfaces", "formula": "Al40Ga120La10H18N128O72", "method": "Quenched from the melt with the learned potential PET-MAD, and partly relaxed in r²SCAN with the channel's inner planes held. The barriers use this stack's line-up, HSE06 edges for the channel, and dielectric-dependent PBE0 edges for the vibrating glass. The channel is two mirrored halves, whose backs are capped with hydrogen and face each other across a gap.", "check_against_measurements": {"summary": "Barriers for holes were compared with 18 photoemission values from three groups, mostly of simple oxides on GaN. A change of insulator within one group's values was 0.63 eV off, against 1.03 eV for predicting no change, but among the metal oxides alone it was hardly better than predicting no change. Barriers for electrons failed the same check (1.6 eV off, no better than no change), and oxynitrides, the interface's own dipole and the other properties are unchecked.", "properties": {"barrier for holes": {"bar": "missed, with an error in a change of 0.63 eV, where 0.5 was allowed and predicting no change gives 1.03", "least_change_taken_as_resolved": "0.65 eV"}}, "failed": {"barrier for electrons": "an error in a change of 1.63 eV, against a bar of 0.50 and 1.60 for predicting no change"}}, "known_limit": "Against 12 measured cases on GaN and SiC, ten of this method's conduction edges were within about 0.8 eV, as often high as low. MgO's was about 3 eV too low, and that of an oxide of Al and Ti 1.5 eV too high. So a change in the barrier for electrons between insulators was no better than predicting none.", "caveats": ["By our own rule, a cell is partly crystallised if its cations' strongest Bragg peak is over half a perfect crystal's. Glassy ones have 0.15 to 0.4 of it, and some lie between.", "The hybrid's gaps of these glasses can miss those of real films by about 2 eV either way. Silica's is 9.9 eV against a measured 8.9 (Afanas'ev and Stesmans, 2000), and MgO's barriers on GaN are 2.3 eV for holes and 0.1 for electrons, against a measured 1.2 and 2.8 (Supardan and colleagues, 2019)."], "against_photoemission": "This very pair wasn't compared. In the check's Al₂O₃ on GaN, the insulator's conduction edge over the channel's valence edge is 0.13 eV above the median of 3 series of measurements (whose values span 0.8 eV), and the barrier for holes is within 0.1 eV of the median of 2 series of measurements (whose values span 0.8 eV). Nitrogen moves the valence edge, and this design may miss by another amount.", "quench_ps": 13.8, "partly_crystallised": false, "strongest_bragg_peak_of_the_cations": 0.179, "barriers_ev": {"electrons": 1.817, "holes": 1.068}, "r2scan_gap_at_one_k_point_ev": 1.67, "largest_force_left_ev_angstrom": 0.107, "structure_from_learned_potential": {"lattice_angstrom": [[9.567, 5.524, 0.0], [-9.567, 5.524, 0.0], [0.0, 0.0, 46.082]], "sites_fractional": [["Ga", 0.0, 0.4921, 0.6069], ["Ga", 0.1691, 0.8293, 0.6112], ["Ga", 0.0047, 0.9976, 0.6065], ["Ga", 0.1689, 0.3297, 0.6099], ["Ga", 0.3364, 0.6643, 0.6079], ["Ga", 0.3355, 0.1667, 0.6065], ["Ga", 0.501, 0.4998, 0.6134], ["Ga", 0.6679, 0.8277, 0.6058], ["Ga", 0.5013, 0.9971, 0.6068], ["Ga", 0.6659, 0.329, 0.6112], ["Ga", 0.8385, 0.6615, 0.6118], ["Ga", 0.8336, 0.1609, 0.6065], ["N", 0.1682, 0.6634, 0.5955], ["N", 0.3328, 0.9971, 0.5951], ["N", 0.1685, 0.1654, 0.5939], ["N", 0.335, 0.4964, 0.5956], ["N", 0.5018, 0.8296, 0.5935], ["N", 0.5029, 0.3352, 0.5955], ["N", 0.6695, 0.6604, 0.5964], ["N", 0.8351, 0.9946, 0.5938], ["N", 0.6685, 0.1654, 0.595], ["N", 0.8325, 0.4939, 0.5957], ["N", 0.003, 0.829, 0.5958], ["N", 0.0021, 0.3264, 0.5939], ["Ga", 0.1673, 0.6668, 0.5527], ["Ga", 0.3324, 0.9991, 0.5525], ["Ga", 0.1671, 0.1674, 0.5519], ["Ga", 0.3341, 0.4991, 0.5531], ["Ga", 0.4998, 0.8326, 0.5516], ["Ga", 0.5012, 0.3349, 0.5532], ["Ga", 0.6666, 0.664, 0.5533], ["Ga", 0.8336, 0.9994, 0.5516], ["Ga", 0.6669, 0.1676, 0.5524], ["Ga", 0.8324, 0.499, 0.5531], ["Ga", 0.0003, 0.8317, 0.553], ["Ga", 0.0011, 0.3327, 0.552], ["N", 0.0, 0.5, 0.5386], ["N", 0.1667, 0.8333, 0.5386], ["N", 0.0, 0.0, 0.5386], ["N", 0.1667, 0.3333, 0.5386], ["N", 0.3333, 0.6667, 0.5386], ["N", 0.3333, 0.1667, 0.5386], ["N", 0.5, 0.5, 0.5386], ["N", 0.6667, 0.8333, 0.5386], ["N", 0.5, 0.0, 0.5386], ["N", 0.6667, 0.3333, 0.5386], ["N", 0.8333, 0.6667, 0.5386], ["N", 0.8333, 0.1667, 0.5386], ["Ga", 0.0, 0.5, 0.4961], ["Ga", 0.1667, 0.8333, 0.4961], ["Ga", 0.0, 0.0, 0.4961], ["Ga", 0.1667, 0.3333, 0.4961], ["Ga", 0.3333, 0.6667, 0.4961], ["Ga", 0.3333, 0.1667, 0.4961], ["Ga", 0.5, 0.5, 0.4961], ["Ga", 0.6667, 0.8333, 0.4961], ["Ga", 0.5, 0.0, 0.4961], ["Ga", 0.6667, 0.3333, 0.4961], ["Ga", 0.8333, 0.6667, 0.4961], ["Ga", 0.8333, 0.1667, 0.4961], ["N", 0.1667, 0.6667, 0.4822], ["N", 0.3333, 1.0, 0.4822], ["N", 0.1667, 0.1667, 0.4822], ["N", 0.3333, 0.5, 0.4822], ["N", 0.5, 0.8333, 0.4822], ["N", 0.5, 0.3333, 0.4822], ["N", 0.6667, 0.6667, 0.4822], ["N", 0.8333, 1.0, 0.4822], ["N", 0.6667, 0.1667, 0.4822], ["N", 0.8333, 0.5, 0.4822], ["N", 0.0, 0.8333, 0.4822], ["N", 1.0, 0.3333, 0.4822], ["Ga", 0.1667, 0.6667, 0.4398], ["Ga", 0.3333, 1.0, 0.4398], ["Ga", 0.1667, 0.1667, 0.4398], ["Ga", 0.3333, 0.5, 0.4398], ["Ga", 0.5, 0.8333, 0.4398], ["Ga", 0.5, 0.3333, 0.4398], ["Ga", 0.6667, 0.6667, 0.4398], ["Ga", 0.8333, 1.0, 0.4398], ["Ga", 0.6667, 0.1667, 0.4398], ["Ga", 0.8333, 0.5, 0.4398], ["Ga", 0.0, 0.8333, 0.4398], ["Ga", 1.0, 0.3333, 0.4398], ["N", 0.0, 0.5, 0.4259], ["N", 0.1667, 0.8333, 0.4259], ["N", 0.0, 0.0, 0.4259], ["N", 0.1667, 0.3333, 0.4259], ["N", 0.3333, 0.6667, 0.4259], ["N", 0.3333, 0.1667, 0.4259], ["N", 0.5, 0.5, 0.4259], ["N", 0.6667, 0.8333, 0.4259], ["N", 0.5, 0.0, 0.4259], ["N", 0.6667, 0.3333, 0.4259], ["N", 0.8333, 0.6667, 0.4259], ["N", 0.8333, 0.1667, 0.4259], ["Ga", 0.0, 0.5, 0.3834], ["Ga", 0.1667, 0.8333, 0.3834], ["Ga", 0.0, 0.0, 0.3834], ["Ga", 0.1667, 0.3333, 0.3834], ["Ga", 0.3333, 0.6667, 0.3834], ["Ga", 0.3333, 0.1667, 0.3834], ["Ga", 0.5, 0.5, 0.3834], ["Ga", 0.6667, 0.8333, 0.3834], ["Ga", 0.5, 0.0, 0.3834], ["Ga", 0.6667, 0.3333, 0.3834], ["Ga", 0.8333, 0.6667, 0.3834], ["Ga", 0.8333, 0.1667, 0.3834], ["N", 0.1667, 0.6667, 0.3695], ["N", 0.3333, 1.0, 0.3695], ["N", 0.1667, 0.1667, 0.3695], ["N", 0.3333, 0.5, 0.3695], ["N", 0.5, 0.8333, 0.3695], ["N", 0.5, 0.3333, 0.3695], ["N", 0.6667, 0.6667, 0.3695], ["N", 0.8333, 1.0, 0.3695], ["N", 0.6667, 0.1667, 0.3695], ["N", 0.8333, 0.5, 0.3695], ["N", 0.0, 0.8333, 0.3695], ["N", 1.0, 0.3333, 0.3695], ["H", 0.3333, 1.0, 0.3474], ["H", 0.1667, 0.1667, 0.3474], ["H", 0.3333, 0.5, 0.3474], ["H", 0.5, 0.8333, 0.3474], ["H", 0.6667, 0.6667, 0.3474], ["H", 0.6667, 0.1667, 0.3474], ["H", 0.8333, 0.5, 0.3474], ["H", 0.0, 0.8333, 0.3474], ["H", 1.0, 0.3333, 0.3474], ["Ga", 0.9955, 0.5007, 0.9982], ["Ga", 0.1673, 0.833, 0.9984], ["Ga", 0.9958, 0.9988, 0.9997], ["Ga", 0.1616, 0.3334, 0.0005], ["Ga", 0.3305, 0.6612, 0.9996], ["Ga", 0.3298, 0.1636, 0.0018], ["Ga", 0.4958, 0.4937, 0.0001], ["Ga", 0.6693, 0.8349, 0.0067], ["Ga", 0.5061, 0.0057, 0.0008], ["Ga", 0.673, 0.3381, 0.9979], ["Ga", 0.8439, 0.6716, 0.0007], ["Ga", 0.8323, 0.1668, 0.9988], ["N", 0.1659, 0.666, 0.0124], ["N", 0.3356, 0.9997, 0.0139], ["N", 0.1636, 0.1679, 0.0139], ["N", 0.3317, 0.4984, 0.0138], ["N", 0.4981, 0.831, 0.0135], ["N", 0.5012, 0.3305, 0.0132], ["N", 0.6667, 0.6641, 0.0121], ["N", 0.831, 0.0028, 0.0155], ["N", 0.669, 0.1707, 0.0136], ["N", 0.8328, 0.4993, 0.0151], ["N", 0.0083, 0.8408, 0.0148], ["N", 0.9985, 0.3346, 0.0137], ["Ga", 0.1654, 0.6664, 0.0555], ["Ga", 0.3331, 0.9995, 0.0563], ["Ga", 0.1659, 0.1668, 0.0564], ["Ga", 0.3327, 0.4996, 0.0564], ["Ga", 0.4983, 0.8332, 0.0569], ["Ga", 0.5012, 0.3325, 0.056], ["Ga", 0.6671, 0.6647, 0.0567], ["Ga", 0.8349, 0.0025, 0.0574], ["Ga", 0.6677, 0.1682, 0.056], ["Ga", 0.8333, 0.4989, 0.0564], ["Ga", 0.002, 0.8348, 0.0564], ["Ga", 0.9997, 0.3339, 0.056], ["N", 0.0, 0.5, 0.0702], ["N", 0.1667, 0.8333, 0.0702], ["N", 0.0, 0.0, 0.0702], ["N", 0.1667, 0.3333, 0.0702], ["N", 0.3333, 0.6667, 0.0702], ["N", 0.3333, 0.1667, 0.0702], ["N", 0.5, 0.5, 0.0702], ["N", 0.6667, 0.8333, 0.0702], ["N", 0.5, 0.0, 0.0702], ["N", 0.6667, 0.3333, 0.0702], ["N", 0.8333, 0.6667, 0.0702], ["N", 0.8333, 0.1667, 0.0702], ["Ga", 0.0, 0.5, 0.1127], ["Ga", 0.1667, 0.8333, 0.1127], ["Ga", 0.0, 0.0, 0.1127], ["Ga", 0.1667, 0.3333, 0.1127], ["Ga", 0.3333, 0.6667, 0.1127], ["Ga", 0.3333, 0.1667, 0.1127], ["Ga", 0.5, 0.5, 0.1127], ["Ga", 0.6667, 0.8333, 0.1127], ["Ga", 0.5, 0.0, 0.1127], ["Ga", 0.6667, 0.3333, 0.1127], ["Ga", 0.8333, 0.6667, 0.1127], ["Ga", 0.8333, 0.1667, 0.1127], ["N", 0.1667, 0.6667, 0.1266], ["N", 0.3333, 1.0, 0.1266], ["N", 0.1667, 0.1667, 0.1266], ["N", 0.3333, 0.5, 0.1266], ["N", 0.5, 0.8333, 0.1266], ["N", 0.5, 0.3333, 0.1266], ["N", 0.6667, 0.6667, 0.1266], ["N", 0.8333, 1.0, 0.1266], ["N", 0.6667, 0.1667, 0.1266], ["N", 0.8333, 0.5, 0.1266], ["N", 0.0, 0.8333, 0.1266], ["N", 1.0, 0.3333, 0.1266], ["Ga", 0.1667, 0.6667, 0.1691], ["Ga", 0.3333, 1.0, 0.1691], ["Ga", 0.1667, 0.1667, 0.1691], ["Ga", 0.3333, 0.5, 0.1691], ["Ga", 0.5, 0.8333, 0.1691], ["Ga", 0.5, 0.3333, 0.1691], ["Ga", 0.6667, 0.6667, 0.1691], ["Ga", 0.8333, 1.0, 0.1691], ["Ga", 0.6667, 0.1667, 0.1691], ["Ga", 0.8333, 0.5, 0.1691], ["Ga", 0.0, 0.8333, 0.1691], ["Ga", 1.0, 0.3333, 0.1691], ["N", 0.0, 0.5, 0.183], ["N", 0.1667, 0.8333, 0.183], ["N", 0.0, 0.0, 0.183], ["N", 0.1667, 0.3333, 0.183], ["N", 0.3333, 0.6667, 0.183], ["N", 0.3333, 0.1667, 0.183], ["N", 0.5, 0.5, 0.183], ["N", 0.6667, 0.8333, 0.183], ["N", 0.5, 0.0, 0.183], ["N", 0.6667, 0.3333, 0.183], ["N", 0.8333, 0.6667, 0.183], ["N", 0.8333, 0.1667, 0.183], ["Ga", 0.0, 0.5, 0.2254], ["Ga", 0.1667, 0.8333, 0.2254], ["Ga", 0.0, 0.0, 0.2254], ["Ga", 0.1667, 0.3333, 0.2254], ["Ga", 0.3333, 0.6667, 0.2254], ["Ga", 0.3333, 0.1667, 0.2254], ["Ga", 0.5, 0.5, 0.2254], ["Ga", 0.6667, 0.8333, 0.2254], ["Ga", 0.5, 0.0, 0.2254], ["Ga", 0.6667, 0.3333, 0.2254], ["Ga", 0.8333, 0.6667, 0.2254], ["Ga", 0.8333, 0.1667, 0.2254], ["N", 0.1667, 0.6667, 0.2393], ["N", 0.3333, 1.0, 0.2393], ["N", 0.1667, 0.1667, 0.2393], ["N", 0.3333, 0.5, 0.2393], ["N", 0.5, 0.8333, 0.2393], ["N", 0.5, 0.3333, 0.2393], ["N", 0.6667, 0.6667, 0.2393], ["N", 0.8333, 1.0, 0.2393], ["N", 0.6667, 0.1667, 0.2393], ["N", 0.8333, 0.5, 0.2393], ["N", 0.0, 0.8333, 0.2393], ["N", 1.0, 0.3333, 0.2393], ["H", 0.3333, 1.0, 0.2615], ["H", 0.1667, 0.1667, 0.2615], ["H", 0.3333, 0.5, 0.2615], ["H", 0.5, 0.8333, 0.2615], ["H", 0.6667, 0.6667, 0.2615], ["H", 0.6667, 0.1667, 0.2615], ["H", 0.8333, 0.5, 0.2615], ["H", 0.0, 0.8333, 0.2615], ["H", 1.0, 0.3333, 0.2615], ["N", 0.1647, 0.3248, 0.6524], ["La", 0.0634, 0.3096, 0.7978], ["N", 0.4861, 0.4884, 0.6556], ["Al", 0.4867, 0.3256, 0.6628], ["O", 0.9991, 0.6452, 0.7572], ["O", 0.4263, 0.0511, 0.7354], ["O", 0.8398, 0.935, 0.6954], ["O", 0.2021, 0.8054, 0.879], ["Al", 0.0009, 0.8412, 0.8314], ["O", 0.1817, 0.0504, 0.6923], ["O", 0.3916, 0.3239, 0.9145], ["O", 0.9793, 0.6863, 0.8171], ["Al", 0.4069, 0.224, 0.8848], ["O", 0.2447, 0.8703, 0.9595], ["Al", 0.6205, 0.8928, 0.7305], ["La", 0.4362, 0.726, 0.808], ["O", 0.7376, 0.8785, 0.7639], ["La", 0.037, 0.6237, 0.6802], ["O", 0.4373, 0.6415, 0.8552], ["O", 0.9461, 0.6204, 0.9095], ["O", 0.8346, 0.1272, 0.8007], ["O", 0.7512, 0.6231, 0.7471], ["O", 0.531, 0.8896, 0.6965], ["O", 0.9091, 0.6751, 0.9655], ["O", 0.2161, 0.1187, 0.8704], ["Al", 0.918, 0.5069, 0.8286], ["O", 0.0062, 0.0217, 0.6473], ["Al", 0.0678, 0.8008, 0.7363], ["O", 0.9185, 0.3142, 0.9087], ["O", 0.5548, 0.6179, 0.7887], ["O", 0.9335, 0.9235, 0.8079], ["Al", 0.6126, 0.2997, 0.7912], ["O", 0.8137, 0.8278, 0.9085], ["O", 0.5278, 0.9999, 0.9606], ["O", 0.3253, 0.1783, 0.6476], ["O", 0.0964, 0.9347, 0.9209], ["N", 0.4495, 0.7869, 0.753], ["Al", 0.0126, 0.9877, 0.7091], ["Al", 0.5165, 0.8352, 0.6609], ["O", 0.7395, 0.0809, 0.7305], ["Al", 0.0908, 0.677, 0.7899], ["O", 0.103, 0.9538, 0.7541], ["O", 0.0308, 0.1327, 0.9105], ["Al", 0.0405, 0.3781, 0.8793], ["La", 0.3219, 0.2041, 0.7401], ["La", 0.6864, 0.1279, 0.8383], ["O", 0.1797, 0.8181, 0.651], ["Al", 0.4002, 0.9207, 0.8822], ["O", 0.1677, 0.5447, 0.9048], ["Al", 0.3853, 0.8493, 0.9475], ["La", 0.3495, 0.9879, 0.6815], ["O", 0.5073, 0.1171, 0.8021], ["Al", 0.1653, 0.1593, 0.6649], ["O", 0.019, 0.3371, 0.7491], ["Al", 0.1603, 0.9439, 0.8851], ["O", 0.1777, 0.965, 0.8167], ["O", 0.055, 0.518, 0.8045], ["Al", 0.8224, 0.5178, 0.7459], ["Al", 0.8393, 0.9905, 0.6602], ["O", 0.5966, 0.2794, 0.8804], ["O", 0.8402, 0.1824, 0.9594], ["Al", 0.6403, 0.4224, 0.8555], ["O", 0.1548, 0.3337, 0.9576], ["Al", 0.789, 0.9526, 0.7987], ["La", 0.6307, 0.8017, 0.8789], ["Al", 0.8336, 0.683, 0.896], ["O", 0.4778, 0.6054, 0.9129], ["Al", 0.8484, 0.5306, 0.9432], ["O", 0.6257, 0.3039, 0.6505], ["O", 0.0022, 0.5027, 0.8615], ["Al", 0.3444, 0.9748, 0.8127], ["Al", 0.3544, 0.8761, 0.7471], ["O", 0.4469, 0.4476, 0.9615], ["Al", 0.4116, 0.444, 0.7852], ["O", 0.2064, 0.3711, 0.8742], ["O", 0.5844, 0.7003, 0.7235], ["O", 0.3449, 0.6787, 0.9588], ["O", 0.8584, 0.6554, 0.6511], ["La", 0.6758, 0.2423, 0.7093], ["Al", 0.9908, 0.3093, 0.6621], ["O", 0.4568, 0.3723, 0.8568], ["O", 0.7071, 0.5498, 0.9227], ["Al", 0.3951, 0.6194, 0.731], ["O", 0.7341, 0.6011, 0.8647], ["O", 0.6772, 0.8492, 0.6473], ["Al", 0.5328, 0.4938, 0.9268], ["O", 0.9894, 0.8431, 0.8682], ["O", 0.3124, 0.4494, 0.8152], ["N", 0.262, 0.5274, 0.7015], ["O", 0.2641, 0.8266, 0.7855], ["O", 0.4085, 0.9214, 0.842], ["Al", 0.0971, 0.1836, 0.8758], ["Al", 0.172, 0.3779, 0.7273], ["Al", 0.3347, 0.6248, 0.9204], ["O", 0.2135, 0.803, 0.7209], ["O", 0.4023, 0.8056, 0.9112], ["O", 0.4775, 0.2734, 0.6992], ["O", 0.9838, 0.4745, 0.9582], ["Al", 0.0971, 0.0155, 0.7888], ["O", 0.6601, 0.8847, 0.8266], ["Al", 0.0858, 0.6339, 0.8897], ["O", 0.97, 0.2176, 0.8564], ["Al", 0.9185, 0.1944, 0.7248], ["La", 0.6667, 0.1802, 0.9226], ["O", 0.8226, 0.4957, 0.7079], ["Al", 0.3238, 0.5002, 0.6665], ["Al", 0.2588, 0.0092, 0.9375], ["O", 0.1743, 0.1889, 0.7835], ["O", 0.851, 0.1482, 0.6473], ["O", 0.4773, 0.331, 0.7814], ["O", 0.6017, 0.006, 0.8832], ["Al", 0.3587, 0.4589, 0.8525], ["O", 0.9365, 0.9741, 0.9635], ["N", 0.3269, 0.4465, 0.7515], ["Al", 0.6592, 0.6974, 0.7587], ["O", 0.2869, 0.1483, 0.9612], ["O", 0.9977, 0.4579, 0.6462], ["Al", 0.9568, 0.9676, 0.9271], ["O", 0.913, 0.299, 0.6956], ["La", 0.7285, 0.6529, 0.69], ["Al", 0.2896, 0.2979, 0.9461], ["O", 0.9684, 0.8022, 0.7079], ["N", 0.7298, 0.3813, 0.8246], ["O", 0.7208, 0.3478, 0.7594], ["N", 0.0755, 0.1808, 0.715], ["O", 0.7008, 0.3609, 0.9579], ["O", 0.493, 0.9677, 0.6457], ["N", 0.3672, 0.0489, 0.9039], ["Al", 0.9893, 0.3243, 0.9437], ["O", 0.375, 0.6699, 0.6482]]}, "structure_after_r2scan": {"lattice_angstrom": [[9.567, 5.524, 0.0], [-9.567, 5.524, 0.0], [0.0, 0.0, 46.082]], "sites_fractional": [["Ga", 0.9999, 0.4944, 0.6064], ["Ga", 0.1683, 0.8303, 0.6111], ["Ga", 0.0053, 0.0003, 0.6077], ["Ga", 0.169, 0.3323, 0.61], ["Ga", 0.3371, 0.6672, 0.6077], ["Ga", 0.3334, 0.1685, 0.6077], ["Ga", 0.5003, 0.502, 0.6133], ["Ga", 0.6683, 0.8305, 0.6064], ["Ga", 0.5011, 0.9997, 0.6069], ["Ga", 0.6651, 0.3308, 0.6113], ["Ga", 0.8372, 0.6628, 0.6117], ["Ga", 0.8338, 0.163, 0.6069], ["N", 0.1686, 0.6655, 0.5952], ["N", 0.3322, 0.9996, 0.5954], ["N", 0.1679, 0.1671, 0.5942], ["N", 0.3352, 0.4991, 0.5953], ["N", 0.5029, 0.8328, 0.5935], ["N", 0.5014, 0.3359, 0.5957], ["N", 0.6692, 0.6632, 0.5965], ["N", 0.8357, 0.9968, 0.5942], ["N", 0.6689, 0.1675, 0.5952], ["N", 0.8319, 0.4957, 0.5955], ["N", 0.0024, 0.8313, 0.5961], ["N", 0.0016, 0.328, 0.5938], ["Ga", 0.1674, 0.6672, 0.5527], ["Ga", 0.3323, 0.9998, 0.5528], ["Ga", 0.167, 0.1674, 0.5523], ["Ga", 0.3341, 0.4994, 0.5531], ["Ga", 0.5002, 0.8331, 0.5517], ["Ga", 0.5007, 0.3347, 0.5534], ["Ga", 0.6666, 0.6646, 0.5535], ["Ga", 0.8339, 0.9997, 0.552], ["Ga", 0.6672, 0.168, 0.5526], ["Ga", 0.8321, 0.4993, 0.5532], ["Ga", 0.0001, 0.8323, 0.5534], ["Ga", 0.001, 0.3327, 0.5521], ["N", 0.0, 0.5, 0.5386], ["N", 0.1667, 0.8333, 0.5386], ["N", 0.0, 0.0, 0.5386], ["N", 0.1667, 0.3333, 0.5386], ["N", 0.3333, 0.6667, 0.5386], ["N", 0.3333, 0.1667, 0.5386], ["N", 0.5, 0.5, 0.5386], ["N", 0.6667, 0.8333, 0.5386], ["N", 0.5, 0.0, 0.5386], ["N", 0.6667, 0.3333, 0.5386], ["N", 0.8333, 0.6667, 0.5386], ["N", 0.8333, 0.1667, 0.5386], ["Ga", 0.0, 0.5, 0.4961], ["Ga", 0.1667, 0.8333, 0.4961], ["Ga", 0.0, 0.0, 0.4961], ["Ga", 0.1667, 0.3333, 0.4961], ["Ga", 0.3333, 0.6667, 0.4961], ["Ga", 0.3333, 0.1667, 0.4961], ["Ga", 0.5, 0.5, 0.4961], ["Ga", 0.6667, 0.8333, 0.4961], ["Ga", 0.5, 0.0, 0.4961], ["Ga", 0.6667, 0.3333, 0.4961], ["Ga", 0.8333, 0.6667, 0.4961], ["Ga", 0.8333, 0.1667, 0.4961], ["N", 0.1667, 0.6667, 0.4822], ["N", 0.3333, 1.0, 0.4822], ["N", 0.1667, 0.1667, 0.4822], ["N", 0.3333, 0.5, 0.4822], ["N", 0.5, 0.8333, 0.4822], ["N", 0.5, 0.3333, 0.4822], ["N", 0.6667, 0.6667, 0.4822], ["N", 0.8333, 1.0, 0.4822], ["N", 0.6667, 0.1667, 0.4822], ["N", 0.8333, 0.5, 0.4822], ["N", 0.0, 0.8333, 0.4822], ["N", 1.0, 0.3333, 0.4822], ["Ga", 0.1667, 0.6667, 0.4398], ["Ga", 0.3333, 1.0, 0.4398], ["Ga", 0.1667, 0.1667, 0.4398], ["Ga", 0.3333, 0.5, 0.4398], ["Ga", 0.5, 0.8333, 0.4398], ["Ga", 0.5, 0.3333, 0.4398], ["Ga", 0.6667, 0.6667, 0.4398], ["Ga", 0.8333, 1.0, 0.4398], ["Ga", 0.6667, 0.1667, 0.4398], ["Ga", 0.8333, 0.5, 0.4398], ["Ga", 0.0, 0.8333, 0.4398], ["Ga", 1.0, 0.3333, 0.4398], ["N", 0.0, 0.5, 0.4259], ["N", 0.1667, 0.8333, 0.4259], ["N", 0.0, 0.0, 0.4259], ["N", 0.1667, 0.3333, 0.4259], ["N", 0.3333, 0.6667, 0.4259], ["N", 0.3333, 0.1667, 0.4259], ["N", 0.5, 0.5, 0.4259], ["N", 0.6667, 0.8333, 0.4259], ["N", 0.5, 0.0, 0.4259], ["N", 0.6667, 0.3333, 0.4259], ["N", 0.8333, 0.6667, 0.4259], ["N", 0.8333, 0.1667, 0.4259], ["Ga", 0.0, 0.5, 0.3834], ["Ga", 0.1667, 0.8333, 0.3834], ["Ga", 0.0, 0.0, 0.3834], ["Ga", 0.1667, 0.3333, 0.3834], ["Ga", 0.3333, 0.6667, 0.3834], ["Ga", 0.3333, 0.1667, 0.3834], ["Ga", 0.5, 0.5, 0.3834], ["Ga", 0.6667, 0.8333, 0.3834], ["Ga", 0.5, 0.0, 0.3834], ["Ga", 0.6667, 0.3333, 0.3834], ["Ga", 0.8333, 0.6667, 0.3834], ["Ga", 0.8333, 0.1667, 0.3834], ["N", 0.1667, 0.6667, 0.3695], ["N", 0.3333, 1.0, 0.3695], ["N", 0.1667, 0.1667, 0.3695], ["N", 0.3333, 0.5, 0.3695], ["N", 0.5, 0.8333, 0.3695], ["N", 0.5, 0.3333, 0.3695], ["N", 0.6667, 0.6667, 0.3695], ["N", 0.8333, 1.0, 0.3695], ["N", 0.6667, 0.1667, 0.3695], ["N", 0.8333, 0.5, 0.3695], ["N", 0.0, 0.8333, 0.3695], ["N", 1.0, 0.3333, 0.3695], ["H", 0.3333, 1.0, 0.3474], ["H", 0.1667, 0.1667, 0.3474], ["H", 0.3333, 0.5, 0.3474], ["H", 0.5, 0.8333, 0.3474], ["H", 0.6667, 0.6667, 0.3474], ["H", 0.6667, 0.1667, 0.3474], ["H", 0.8333, 0.5, 0.3474], ["H", 0.0, 0.8333, 0.3474], ["H", 1.0, 0.3333, 0.3474], ["Ga", 0.9942, 0.5024, 0.9988], ["Ga", 0.1665, 0.8339, 0.9985], ["Ga", 0.9948, 0.0004, 0.0001], ["Ga", 0.1619, 0.3361, 0.9999], ["Ga", 0.3298, 0.662, 0.9998], ["Ga", 0.3275, 0.1658, 0.0003], ["Ga", 0.4901, 0.4912, 0.9986], ["Ga", 0.6682, 0.8355, 0.0059], ["Ga", 0.5049, 0.0068, 0.0006], ["Ga", 0.671, 0.3394, 0.9978], ["Ga", 0.8414, 0.6731, 0.0005], ["Ga", 0.8312, 0.1679, 0.9993], ["N", 0.1653, 0.6674, 0.0127], ["N", 0.3345, 0.0023, 0.0136], ["N", 0.1629, 0.1701, 0.0137], ["N", 0.3304, 0.4996, 0.014], ["N", 0.4975, 0.8325, 0.0135], ["N", 0.499, 0.3306, 0.0129], ["N", 0.6634, 0.6635, 0.0118], ["N", 0.8295, 0.0033, 0.0156], ["N", 0.6674, 0.1719, 0.0137], ["N", 0.8313, 0.5009, 0.0151], ["N", 0.0071, 0.8415, 0.0148], ["N", 0.9981, 0.3363, 0.0138], ["Ga", 0.1654, 0.6665, 0.0556], ["Ga", 0.333, 0.0003, 0.056], ["Ga", 0.1661, 0.1673, 0.0561], ["Ga", 0.3326, 0.4996, 0.0563], ["Ga", 0.4983, 0.8333, 0.0567], ["Ga", 0.5006, 0.3324, 0.0556], ["Ga", 0.6663, 0.6643, 0.0562], ["Ga", 0.8344, 0.0023, 0.0574], ["Ga", 0.6674, 0.1684, 0.0559], ["Ga", 0.8331, 0.499, 0.0563], ["Ga", 0.0019, 0.8348, 0.0564], ["Ga", 0.9999, 0.3341, 0.0559], ["N", 0.0, 0.5, 0.0702], ["N", 0.1667, 0.8333, 0.0702], ["N", 0.0, 0.0, 0.0702], ["N", 0.1667, 0.3333, 0.0702], ["N", 0.3333, 0.6667, 0.0702], ["N", 0.3333, 0.1667, 0.0702], ["N", 0.5, 0.5, 0.0702], ["N", 0.6667, 0.8333, 0.0702], ["N", 0.5, 0.0, 0.0702], ["N", 0.6667, 0.3333, 0.0702], ["N", 0.8333, 0.6667, 0.0702], ["N", 0.8333, 0.1667, 0.0702], ["Ga", 0.0, 0.5, 0.1127], ["Ga", 0.1667, 0.8333, 0.1127], ["Ga", 0.0, 0.0, 0.1127], ["Ga", 0.1667, 0.3333, 0.1127], ["Ga", 0.3333, 0.6667, 0.1127], ["Ga", 0.3333, 0.1667, 0.1127], ["Ga", 0.5, 0.5, 0.1127], ["Ga", 0.6667, 0.8333, 0.1127], ["Ga", 0.5, 0.0, 0.1127], ["Ga", 0.6667, 0.3333, 0.1127], ["Ga", 0.8333, 0.6667, 0.1127], ["Ga", 0.8333, 0.1667, 0.1127], ["N", 0.1667, 0.6667, 0.1266], ["N", 0.3333, 1.0, 0.1266], ["N", 0.1667, 0.1667, 0.1266], ["N", 0.3333, 0.5, 0.1266], ["N", 0.5, 0.8333, 0.1266], ["N", 0.5, 0.3333, 0.1266], ["N", 0.6667, 0.6667, 0.1266], ["N", 0.8333, 1.0, 0.1266], ["N", 0.6667, 0.1667, 0.1266], ["N", 0.8333, 0.5, 0.1266], ["N", 0.0, 0.8333, 0.1266], ["N", 1.0, 0.3333, 0.1266], ["Ga", 0.1667, 0.6667, 0.1691], ["Ga", 0.3333, 1.0, 0.1691], ["Ga", 0.1667, 0.1667, 0.1691], ["Ga", 0.3333, 0.5, 0.1691], ["Ga", 0.5, 0.8333, 0.1691], ["Ga", 0.5, 0.3333, 0.1691], ["Ga", 0.6667, 0.6667, 0.1691], ["Ga", 0.8333, 1.0, 0.1691], ["Ga", 0.6667, 0.1667, 0.1691], ["Ga", 0.8333, 0.5, 0.1691], ["Ga", 0.0, 0.8333, 0.1691], ["Ga", 1.0, 0.3333, 0.1691], ["N", 0.0, 0.5, 0.183], ["N", 0.1667, 0.8333, 0.183], ["N", 0.0, 0.0, 0.183], ["N", 0.1667, 0.3333, 0.183], ["N", 0.3333, 0.6667, 0.183], ["N", 0.3333, 0.1667, 0.183], ["N", 0.5, 0.5, 0.183], ["N", 0.6667, 0.8333, 0.183], ["N", 0.5, 0.0, 0.183], ["N", 0.6667, 0.3333, 0.183], ["N", 0.8333, 0.6667, 0.183], ["N", 0.8333, 0.1667, 0.183], ["Ga", 0.0, 0.5, 0.2254], ["Ga", 0.1667, 0.8333, 0.2254], ["Ga", 0.0, 0.0, 0.2254], ["Ga", 0.1667, 0.3333, 0.2254], ["Ga", 0.3333, 0.6667, 0.2254], ["Ga", 0.3333, 0.1667, 0.2254], ["Ga", 0.5, 0.5, 0.2254], ["Ga", 0.6667, 0.8333, 0.2254], ["Ga", 0.5, 0.0, 0.2254], ["Ga", 0.6667, 0.3333, 0.2254], ["Ga", 0.8333, 0.6667, 0.2254], ["Ga", 0.8333, 0.1667, 0.2254], ["N", 0.1667, 0.6667, 0.2393], ["N", 0.3333, 1.0, 0.2393], ["N", 0.1667, 0.1667, 0.2393], ["N", 0.3333, 0.5, 0.2393], ["N", 0.5, 0.8333, 0.2393], ["N", 0.5, 0.3333, 0.2393], ["N", 0.6667, 0.6667, 0.2393], ["N", 0.8333, 1.0, 0.2393], ["N", 0.6667, 0.1667, 0.2393], ["N", 0.8333, 0.5, 0.2393], ["N", 0.0, 0.8333, 0.2393], ["N", 1.0, 0.3333, 0.2393], ["H", 0.3333, 1.0, 0.2615], ["H", 0.1667, 0.1667, 0.2615], ["H", 0.3333, 0.5, 0.2615], ["H", 0.5, 0.8333, 0.2615], ["H", 0.6667, 0.6667, 0.2615], ["H", 0.6667, 0.1667, 0.2615], ["H", 0.8333, 0.5, 0.2615], ["H", 0.0, 0.8333, 0.2615], ["H", 1.0, 0.3333, 0.2615], ["N", 0.1659, 0.3334, 0.6519], ["La", 0.0618, 0.3153, 0.7959], ["N", 0.486, 0.4938, 0.6553], ["Al", 0.4843, 0.3298, 0.6629], ["O", 0.994, 0.6498, 0.7577], ["O", 0.4223, 0.0561, 0.7359], ["O", 0.8408, 0.9384, 0.6967], ["O", 0.1969, 0.798, 0.879], ["Al", 0.9952, 0.8458, 0.8312], ["O", 0.1831, 0.0525, 0.6941], ["O", 0.3852, 0.319, 0.9137], ["O", 0.9753, 0.6891, 0.818], ["Al", 0.4063, 0.2219, 0.8846], ["O", 0.2431, 0.8674, 0.9598], ["Al", 0.6187, 0.9013, 0.731], ["La", 0.4256, 0.7285, 0.8081], ["O", 0.7338, 0.8901, 0.7645], ["La", 0.0298, 0.6241, 0.6804], ["O", 0.4334, 0.6422, 0.8548], ["O", 0.9367, 0.6156, 0.909], ["O", 0.8334, 0.1353, 0.8032], ["O", 0.7524, 0.637, 0.748], ["O", 0.5284, 0.896, 0.6968], ["O", 0.9033, 0.6795, 0.965], ["O", 0.2186, 0.1145, 0.8697], ["Al", 0.9171, 0.5093, 0.8291], ["O", 0.0071, 0.027, 0.6483], ["Al", 0.0601, 0.8011, 0.7358], ["O", 0.9149, 0.3085, 0.9099], ["O", 0.551, 0.6265, 0.7888], ["O", 0.923, 0.924, 0.8078], ["Al", 0.6092, 0.3076, 0.7919], ["O", 0.8205, 0.8409, 0.9086], ["O", 0.5256, 0.9981, 0.9604], ["O", 0.321, 0.1827, 0.6488], ["O", 0.0935, 0.9236, 0.9208], ["N", 0.4473, 0.7935, 0.7533], ["Al", 0.0129, 0.9875, 0.7103], ["Al", 0.5175, 0.8419, 0.6614], ["O", 0.742, 0.0888, 0.7293], ["Al", 0.0859, 0.683, 0.7903], ["O", 0.0767, 0.9547, 0.7511], ["O", 0.0869, 0.155, 0.9162], ["Al", 0.0373, 0.371, 0.8805], ["La", 0.3236, 0.2107, 0.7399], ["La", 0.6725, 0.1276, 0.839], ["O", 0.1768, 0.8164, 0.6508], ["Al", 0.3948, 0.9166, 0.8825], ["O", 0.1605, 0.5387, 0.906], ["Al", 0.3831, 0.8466, 0.9475], ["La", 0.343, 0.9867, 0.6814], ["O", 0.5008, 0.1242, 0.8024], ["Al", 0.1601, 0.1687, 0.6684], ["O", 0.0209, 0.3355, 0.7474], ["Al", 0.1587, 0.9386, 0.8849], ["O", 0.1679, 0.9675, 0.8144], ["O", 0.0562, 0.5256, 0.8046], ["Al", 0.8157, 0.5253, 0.7468], ["Al", 0.8412, 0.9955, 0.6615], ["O", 0.5959, 0.2804, 0.8803], ["O", 0.8369, 0.1852, 0.9602], ["Al", 0.6389, 0.4274, 0.8561], ["O", 0.1466, 0.3382, 0.9582], ["Al", 0.7821, 0.9593, 0.7998], ["La", 0.6261, 0.7991, 0.8788], ["Al", 0.8295, 0.6873, 0.8969], ["O", 0.4726, 0.6026, 0.9129], ["Al", 0.8404, 0.5334, 0.9433], ["O", 0.6231, 0.3077, 0.6505], ["O", 0.998, 0.4947, 0.8618], ["Al", 0.3375, 0.9817, 0.8125], ["Al", 0.3509, 0.881, 0.7475], ["O", 0.4311, 0.4369, 0.9612], ["Al", 0.4108, 0.4527, 0.7846], ["O", 0.2085, 0.3741, 0.874], ["O", 0.5837, 0.7098, 0.7238], ["O", 0.3435, 0.6774, 0.9592], ["O", 0.8522, 0.6547, 0.651], ["La", 0.6734, 0.2498, 0.7095], ["Al", 0.992, 0.3167, 0.6619], ["O", 0.4546, 0.3722, 0.8565], ["O", 0.6994, 0.5545, 0.9237], ["Al", 0.3941, 0.6282, 0.7309], ["O", 0.7265, 0.6065, 0.8658], ["O", 0.6788, 0.8553, 0.648], ["Al", 0.5206, 0.4862, 0.9276], ["O", 0.9885, 0.8464, 0.8681], ["O", 0.3081, 0.4504, 0.8147], ["N", 0.2638, 0.5382, 0.7009], ["O", 0.2592, 0.8326, 0.7855], ["O", 0.4008, 0.9294, 0.8422], ["Al", 0.1109, 0.1878, 0.8776], ["Al", 0.175, 0.3855, 0.7256], ["Al", 0.3294, 0.6201, 0.921], ["O", 0.2096, 0.807, 0.7218], ["O", 0.3957, 0.8005, 0.9113], ["O", 0.4785, 0.2852, 0.6996], ["O", 0.9786, 0.4804, 0.9589], ["Al", 0.0817, 0.0146, 0.7871], ["O", 0.6497, 0.8901, 0.8267], ["Al", 0.0789, 0.6273, 0.8902], ["O", 0.9687, 0.2, 0.8621], ["Al", 0.9202, 0.2012, 0.722], ["La", 0.6626, 0.1785, 0.923], ["O", 0.8143, 0.5007, 0.7089], ["Al", 0.3246, 0.5077, 0.666], ["Al", 0.2567, 0.0046, 0.9375], ["O", 0.1627, 0.1877, 0.7815], ["O", 0.8529, 0.1526, 0.6477], ["O", 0.4746, 0.3385, 0.7816], ["O", 0.5945, 0.002, 0.8834], ["Al", 0.3582, 0.4603, 0.8518], ["O", 0.9343, 0.9762, 0.9639], ["N", 0.3265, 0.4526, 0.7506], ["Al", 0.6577, 0.709, 0.7592], ["O", 0.2747, 0.1414, 0.9604], ["O", 0.997, 0.4635, 0.6456], ["Al", 0.9662, 0.9704, 0.9283], ["O", 0.9104, 0.3118, 0.6947], ["La", 0.7239, 0.6572, 0.6901], ["Al", 0.249, 0.2696, 0.9406], ["O", 0.9679, 0.7995, 0.7058], ["N", 0.7279, 0.3879, 0.825], ["O", 0.7166, 0.3556, 0.7601], ["N", 0.0783, 0.1922, 0.709], ["O", 0.6967, 0.3617, 0.9578], ["O", 0.4949, 0.9743, 0.6459], ["N", 0.3642, 0.0454, 0.9041], ["Al", 0.9842, 0.3318, 0.9452], ["O", 0.3787, 0.6774, 0.6477]]}, "definitions": "The barrier for holes is the channel's valence edge less the insulator's, and that for electrons is the insulator's conduction edge less the channel's. By our own rule, the glass's valence edge passes over one filled level for every 20 anions, which in oxides usually puts it 0.2 to 0.7 eV under the highest, and with nitrogen can put it further. Its conduction edge passes over up to as many empty levels that are spread over fewer than ten atoms.", "run_times": ["r²SCAN and HSE06 on the channel's crystal (4 atoms): 11 s on 16 vCPUs (Intel Xeon).", "melt, quench and vibrations of the glass with PET-MAD, 6 runs (119 atoms): 2,115 to 2,986 s each on 4 vCPUs (AMD EPYC).", "r²SCAN relaxation of the glass in the DFT code, 6 runs (119 atoms): 198 to 490 s each on 16 vCPUs (AMD EPYC, Intel Xeon).", "levels of the glass in the DFT code, once with HSE06 and twice with dielectric-dependent PBE0, 6 runs (119 atoms): 225 to 954 s each on 16 vCPUs (AMD EPYC, Intel Xeon).", "melt and quench of the insulator on the channel with PET-MAD, 10 runs (298 atoms): 746 to 1,863 s each on 16 vCPUs (AMD EPYC, Intel Xeon).", "r²SCAN relaxation of the stack in the DFT code, 10 runs (388 atoms): 363 to 1,277 s each on 16 vCPUs (AMD EPYC, Intel Xeon)."]}